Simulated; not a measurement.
{"film": "Ir", "face": "Ir(111)", "precursor": "IrH(CO)4", "co_reactants": ["O3", "H2"], "about": "A calculated cycle of thermal atomic layer deposition (ALD), in growth on one face of the film itself, so it says nothing of nucleation on another material. Its values are calculated, and use a measurement only where they say so. The precursor and the process may never have been tried, and volatility wasn't calculated. * marks an adsorbed species, (g) a gas and (s) a solid. Formulas show which atoms are joined, and no multiple bonds.", "caveat": "In rev-vdW-DF2's tests of this slab with Cl, CO and an adatom, a finer k-mesh than the energies' moved an energy of adsorption by up to 0.02 eV (1.0%), a wider cell (where the site was the same) by 0.05 eV (2.3%), and more held layers by 0.06 eV (2.9%), where the percentages are of those energies' mean size.", "series": ["Thermal ALD on Ir(111) with O3 and then H2, in which the metal's precursor changes", "Thermal ALD on Ir(111) from IrH(CO)4, in which the co-reactant changes", "Thermal ALD from IrH(CO)4 and O3 and then H2, in which the film or its face changes"], "conditions": "IrH(CO)4 at 10 Pa for 2 s, then O3 at 100 Pa for 10 s, then H2 at 100 Pa for 10 s, each followed by 5 s in vacuum.", "method": {"slab": "The slab was cut from the crystal at rev-vdW-DF2's lattice (a = 3.859 Å), and is 11.1 Å thick, with its lowest 67% of atoms held.", "dft": "Plane-wave PAW DFT in our DFT code. Each adsorbed fragment and each step was calculated alone on a slab about 11 to 14 Å wide. Learned potentials proposed poses and paths, and rev-vdW-DF2 gave the structures and the adsorbates' harmonic vibrations. r²SCAN+rVV10, optB88-vdW and RPBE are single points on those. optB88-vdW is close kin to rev-vdW-DF2, so their agreement shows little. RPBE has no dispersion, and can leave a molecule unbound on those structures, which acts as a false barrier to its landing, so its kinetics means little for bulky precursors.", "network": "The steps were listed by rule: the loss of each ligand, the scissions of small fragments, chosen transfers of H and of ligands, and the ways to volatile products. A step outside that list may be faster. A metal complex or silane that any of our cycles doses is taken only in the pose in which it lands, even where a step makes it on the face. Some have a form that is lower by 0.2 to about 2 eV, so such a step can be far too slow. No step here joins C* to C2*, which can matter. ", "rates": "Harmonic transition-state theory, on the adsorbates' own modes less a saddle's lowest, with those under 50 cm⁻¹ raised to that, and ideal gases with their full entropy. There's no tunnelling, and equivalent paths count once. Diffusion and a molecule's landing in its adsorbed state are assumed to have no barrier. An atom joins or leaves a solid, with no barrier, as a bare adatom. On a flat face a lone one usually lies well above the solid, so the last ligand may leave more easily at a real step or island. A metal atom can also do so with one of the face's O, as at a kink, and in a further run with one halogen. Either can give etching, which may or may not be real. Where DFT's layers of a compound film's own elements, or of Al or Zn, gather into islands, atoms also pass straight between those and the solids, which can speed etching as well as growth, though a step's values are a lone adatom's. Other atoms first have to leave theirs.", "simulation": "Our own mean-field rate equations, with 15 sites a nm² and nothing fitted to measurements, ran from the clean face for up to 100 cycles. Residues can go on building up for thousands, so even a growth that isn't marked as still changing may later fall, or stop. By-products never return, one with a metal, Si or B but no C or H leaves no faster than its vapour pressure in that functional allows (where it isn't also a reactant, and the calculated solids and 100 Pa of O2 can make it up; RPBE's is often many powers of ten above the others', and can give false etching), and the face keeps its structure. In a cycle, residues stay on top and block the face, and a solid that their chemical potentials favour is only noted. The precursor was also run by itself, on the steps that all its cycles on this face share, and once more with its metal's carbides, nitrides, oxides and phosphides free to grow and one atomic layer of the film within reach. Any carbon of its own can also become graphite, with no barrier, in a third such run, and in no other. In those three its own O, and its N except on a nitride, are crowded as its other fragments are. No other solid has a surface of its own, so the model can miss the growth of an oxide that ends a real window. The cycles ended sooner only where they repeated exactly, or were very slow to integrate. Any others are marked as still changing if their deposit varied by over 5% plus 0.005 atoms a nm² in the last 30, unless they swing. A swing's mean can depend on the time steps. Bare foreign adatoms that are under 1e-20 a site name no solid, unless the face also holds islands of them, or bare carbon chains.", "crowding": "A fragment's binding weakens as in DFT's layers of it, or of one with the same two or more atoms other than H, and steeply beyond the densest, which a small cell can make too sharp for a large ligand. Any other, and NH3, is raised by the layer's spreading pressure times its van der Waals footprint, and if it's volatile by at most its binding. Any attraction in DFT's layers is left out, unless single atoms gather into islands. A gas with a calculated vapour pressure counts as volatile above 1e-4 Pa, a sharp switch that can itself start or stop the growth. Only this cycle's own layers lend their curves, so another cycle on this face may crowd the same fragment differently. A molecule that may lie on top of the layer takes almost no room, so one that evaporates slowly can pile up past a layer. A metal complex's saddle is raised as its reactants are, and any other by the mean of its two sides. There are no hydrogen bonds between unlike species, so NH3 and H2O are hindered too much. In 5678 of our rev-vdW-DF2 calculations of a fragment or a saddle in a layer of another, made after this rule was chosen, the mean rise was 0.52 eV, and 0.80 eV by this rule, whose mean error was 0.50 eV (77% of the rises' mean size). 40% of those layers were of O, CO, Cl or F, and 75% on pure metals. A full layer can jam, since a step's products need their whole size in it, which can give a false lack of growth. Growth can be very sensitive to those sizes: making one residue 7% smaller cut one cycle's a hundredfold, and giving fragments that differ only in H their own sizes, in place of one, moved some onsets by over 200 K, in several functionals alike. The model also assumes that H crowds only H, that bare metal atoms crowd only each other, that a co-reactant's own O, N, halogen, Si, B, Al or Zn species crowd only each other (but for O beside a halide or oxide precursor), and that all the rest crowd each other. In DFT's layers those groups do crowd each other. The assumption stands in for a real layer's defects and for reactions on top of it, so the groups' amounts can add up to more than a real face holds. One further run has a single group."}, "checks_against_measurements": ["This model missed our pass mark against published processes (70% of each outcome right, and temperatures within 50 K, better than guessing their median and 75% in order). So did an earlier version, whose cases guided its changes. It ran at its own doses, on flat faces, and is fitted to no case, but wasn't built blind to any. Growth counted, self-limited or not, at any temperature that the paper tried, unless one foreign solid stayed favoured. The figures are rev-vdW-DF2's. Its new cases are too few for a pass. Of 6 processes that grew the metal, it grew it in 3, but all of those are just old cases with one more dose. In 6 that grew an oxide or a nitride, it grew no metal, but nothing else either. For 7 precursors, its temperatures of decomposition were a mean 219 K from the published ones (42% of the absolute temperature; +162 K with its sign), or 120 K (23%; +40 K) if their carbon can become graphite, against 85 K for guessing their median. Many of the published ones are only upper bounds, and one is disputed. On the old cases, which are no test of the changes, it grew the metal in 19 of the 24 that did (RPBE in 4, and rev-vdW-DF2 in 2 if every adsorbate crowds every other), and wrongly in 3 of the 11 that didn't. It was off by 78 K (16%; +58 K) in 18 lowest reported temperatures of growth, against 47 K for guessing, and by 267 K (50%; +255 K) in 8 of decomposition, or 126 K (24%; +37 K) with graphite, against 86 K. Temperatures outside 50 to 650 °C count as those ends, and without graphite 9 of the 15 precursors didn't decompose below 650 °C. Most of the processes that grew the metal burn the ligands of Ru, Rh or Ir, and none confirms the model's growth from a chloride, or of a silicide or an aluminide.", "Against the tabulated enthalpies of 26 whole reactions of 12 precursors (halides, carbonyls and RuO₄), for each molecule of precursor, the mean absolute error was 1.57 eV (47% of the mean size) in rev-vdW-DF2, 1.59 (47%) in r²SCAN+rVV10, 1.94 (57%) in optB88-vdW and 1.76 (52%) in RPBE. Every one was too far uphill in every method, so the methods' spread doesn't show this error. VASP repeated three of them in all but RPBE, and was a further 0.05 to 0.36 eV uphill (2% to 13% of the error). In rev-vdW-DF2, 93 differences between them of over 0.3 eV (5.1 on average) were 15% off, and 95% had the right sign. So rev-vdW-DF2 missed our pass mark (0.5 eV and 15%). For 3 that burn two precursors' ligands, the mean absolute error was 5.53 eV (8.9% of the mean size) in rev-vdW-DF2, 4.46 (7.1%) in r²SCAN+rVV10, 5.67 (9.1%) in optB88-vdW and 4.88 (7.8%) in RPBE. So rev-vdW-DF2 missed our pass mark (the same).", "Against 15 barriers of small molecules on Ru, Rh, Ir and NiAl, derived from measurements (three are those of functionals that match molecular beams, one of them RPBE), the mean absolute error was 0.41 eV (46% of the mean size) in rev-vdW-DF2, 0.50 (55%) in r²SCAN+rVV10, 0.35 (39%) in optB88-vdW and 0.16 (18%) in RPBE. On average rev-vdW-DF2 put the 7 from the gas 0.56 eV (77%) too low, the 5 splittings on the surface 0.29 eV (31%) too low and the 3 recombinations 0.28 eV (22%) too high. In rev-vdW-DF2, 29 differences between them of over 0.2 eV (0.87 on average) were 58% off, and 86% had the right sign. So rev-vdW-DF2 missed our pass mark (0.2 eV and 25%, with differences under 50% off and 85% right in sign). RPBE met it. Trends between faces are barely tested. No measured case had a halogen, a precursor or a large ligand, or was on Mo or a silicide.", "Against 9 binding energies of H, O and small molecules on Ru, Rh and Ir, derived from measurements, the mean absolute error was 0.33 eV (29% of the mean size) in rev-vdW-DF2, 0.49 (43%) in r²SCAN+rVV10, 0.33 (29%) in optB88-vdW and 0.29 (25%) in RPBE. In rev-vdW-DF2, all of them were too strong. RPBE's error is mostly that of NH₃ and two alkanes, which it binds too weakly or not at all. In rev-vdW-DF2, 7 differences between them of over 0.2 eV (0.61 on average) were 25% off, and 100% had the right sign. So rev-vdW-DF2 missed our pass mark (0.2 eV and 25%, with differences under 50% off and 85% right in sign). Trends between faces are barely tested. No measured case had a halogen, a precursor or a large ligand, or was on Mo or a compound."], "this_network": {"fragments": 50, "steps": {"with a saddle": 88, "with no saddle on their lowest proposed path": 3, "with an estimated top": 3, "dropped, since a fragment of theirs falls apart by itself": 1, "left out for want of a value": 1}, "layers": 10, "left_out": ["CH3CH* + O* → CH3C* + OH*"]}, "how_steps_are_given": "Each functional's list is the reaction energy and the barrier (electronic, in eV), and log10 of the rate constant per second at 200, 300 and 400 °C. All are for the bare face, and count from reactants that lie apart, so crowding changes them. A rate is the constant times each reactant's coverage, and a landing's is for one site at its dose's pressure. The bonds and the prefactor are rev-vdW-DF2's, and the prefactor goes with the electronic barrier at 300 °C. The lists of fastest steps rank only scissions, chosen transfers and desorption, and not additions or most other reverse steps, which may be faster.", "cycle": {"simulation": "rev-vdW-DF2's at 75 °C", "outcome": "self-limited growth", "its last cycle's balance for each Ir atom, to two figures, without traces but with side reactions, which an endless supply of gas can make huge": "IrH(CO)4(g) + 26000 O3(g) + 2.8 H2(g) → Ir(s) + 2.6 CO2(g) + 1.4 CO(g) + 40000 O2(g) + 3.3 H2O(g)", "route": "One closed route along that cycle's net flows, for one unit of Ir. Others run beside it, so its net reaction needn't be the balance. On balance this route takes up no H2.", "net": {"reaction": "IrH(CO)4(g) + 9/2 O3(g) → Ir(s) + 4 CO2(g) + 9/2 O2(g) + 1/2 H2O(g)", "electronic energy, and free energy at 200, 300 and 400 °C with each gas at 1 bar, in eV": {"rev-vdW-DF2": [-17.3, -19.09, -19.5, -19.9], "r²SCAN+rVV10": [-19.49, -21.27, -21.68, -22.08], "optB88-vdW": [-17.41, -19.2, -19.61, -20.01], "RPBE": [-17.49, -19.27, -19.68, -20.08]}, "agreement": "The functionals agree on the sign at 300 °C, where they differ by up to 2.18 eV, or 11% of its mean size.", "by_other_methods": {"about": "Enthalpy at 298 K, partly from measurement. The gases and the solid's free atoms are in each method, in Gaussians, with rev-vdW-DF2's vibrations. The atoms condense by their elements' measured enthalpies of sublimation (CRC Handbook, 2000), and a compound forms from its elements in rev-vdW-DF2. It has no spin–orbit coupling, whose lowering of a heavy atom would put deposition further downhill. No rate or simulation uses it. Against the tabulated enthalpies of 12 reductions of gaseous halides and oxides by H₂, the mean absolute error was 0.46 eV (20% of the mean size) in ωB97M-V, 0.55 (23%) in ωB97M(2) and 0.35 (15%) in CCSD(T). So ωB97M-V missed our pass mark (0.5 eV and 15%). On the 26 reactions by which the slabs' methods were checked, the mean absolute error was 0.72 eV (21% of the mean size) in ωB97M-V, 0.85 (25%) in ωB97M(2) and 0.32 (9.4%) in CCSD(T). On the 3 that burn ligands, the mean absolute error was 1.68 eV (2.7% of the mean size) in ωB97M-V, 1.68 (2.7%) in ωB97M(2) and 0.32 (2.1%) in CCSD(T) (on the 1 that gave a value). No scored case had Rh or Ir.", "enthalpy_at_25_°C_eV": {"CCSD(T)": -18.16, "ωB97M-V": -19.81, "ωB97M(2)": -18.9}}}, "doses": [{"dose": "IrH(CO)4", "sum": "IrH(CO)4(g) → Ir(CO)3* + 1/2 H2(g) + CO*", "steps": [{"step": "IrH(CO)4(g) → IrH(CO)2* + 2 CO*", "note": "No minimum was found for IrH(CO)4*, whose pieces stand for it.", "rev-vdW-DF2": [-4.91, 0.0, 3.7, 3.6, 3.6], "r²SCAN+rVV10": [-5.63, 0.0, 3.7, 3.6, 3.6], "optB88-vdW": [-4.89, 0.0, 3.7, 3.6, 3.6], "RPBE": [-3.58, 0.0, 3.7, 3.6, 3.6]}, {"step": "IrH(CO)2* + CO* → IrH(CO)3*", "rev-vdW-DF2": [0.48, 0.5, 7.1, 8.0, 8.7], "r²SCAN+rVV10": [0.54, 0.56, 6.4, 7.5, 8.2], "optB88-vdW": [0.51, 0.51, 7.0, 8.0, 8.6], "RPBE": [0.57, 0.57, 6.4, 7.4, 8.2], "bonds_at_the_saddle": "Ir–C 2.43 Å", "log10_prefactor": 12.4}, {"step": "IrH(CO)3* → Ir(CO)3* + H*", "rev-vdW-DF2": [-0.15, 0.12, 12.3, 12.5, 12.7], "r²SCAN+rVV10": [-0.14, 0.14, 12.1, 12.3, 12.5], "optB88-vdW": [-0.17, 0.12, 12.3, 12.5, 12.6], "RPBE": [-0.15, 0.12, 12.3, 12.5, 12.7], "bonds_at_the_saddle": "Ir–H 2.63 Å", "log10_prefactor": 13.6}, {"step": "2 H* → H2*", "times": "1/2", "rev-vdW-DF2": [0.96, 1.01, 4.0, 6.0, 7.3], "r²SCAN+rVV10": [1.18, 1.19, 2.2, 4.4, 6.0], "optB88-vdW": [0.88, 0.95, 4.7, 6.5, 7.8], "RPBE": [0.77, 0.93, 4.9, 6.7, 7.9], "bonds_at_the_saddle": "H–H 0.76 Å", "log10_prefactor": 14.9}, {"step": "H2* → H2(g)", "times": "1/2", "rev-vdW-DF2": [0.05, 0.05, 11.1, 11.0, 11.0], "r²SCAN+rVV10": [0.06, 0.06, 11.0, 10.9, 10.9], "optB88-vdW": [0.06, 0.06, 11.0, 10.9, 10.9], "RPBE": [-0.02, 0.0, 11.8, 11.6, 11.5], "log10_prefactor": 11.4}]}, {"dose": "O3", "sum": "Ir(CO)3* + 9/2 O3(g) + CO* → Ir(s) + 4 CO2(g) + 9/2 O2(g) + 1/2 O*", "steps": [{"step": "Ir(CO)3* → Ir(CO)2* + CO*", "rev-vdW-DF2": [-0.28, 0.08, 12.1, 12.2, 12.3], "r²SCAN+rVV10": [-0.33, 0.08, 12.0, 12.2, 12.3], "optB88-vdW": [-0.31, 0.05, 12.4, 12.5, 12.6], "RPBE": [-0.39, 0.05, 12.4, 12.5, 12.6], "bonds_at_the_saddle": "Ir–C 2.45 Å", "log10_prefactor": 12.9}, {"step": "Ir(CO)2* → Ir(CO)* + CO*", "rev-vdW-DF2": [-0.04, 0.29, 9.3, 9.8, 10.2], "r²SCAN+rVV10": [-0.11, 0.22, 10.0, 10.4, 10.7], "optB88-vdW": [-0.03, 0.3, 9.2, 9.7, 10.1], "RPBE": [0.04, 0.43, 7.8, 8.6, 9.2], "bonds_at_the_saddle": "Ir–C 2.98 Å", "log10_prefactor": 12.4}, {"step": "O3(g) → O3*", "times": "9/2", "rev-vdW-DF2": [-2.67, 0.0, 5.1, 5.0, 5.0], "r²SCAN+rVV10": [-3.07, 0.0, 5.1, 5.0, 5.0], "optB88-vdW": [-2.73, 0.0, 5.1, 5.0, 5.0], "RPBE": [-1.75, 0.0, 5.1, 5.0, 5.0]}, {"step": "Ir(CO)* → Ir* + CO*", "rev-vdW-DF2": [0.11, 0.48, 7.4, 8.2, 8.8], "r²SCAN+rVV10": [0.08, 0.45, 7.6, 8.4, 9.0], "optB88-vdW": [0.12, 0.52, 6.9, 7.9, 8.5], "RPBE": [0.26, 0.73, 4.7, 6.0, 7.0], "bonds_at_the_saddle": "Ir–C 2.27 Å", "log10_prefactor": 12.4}, {"step": "O3* → O2* + O*, with no saddle by assumption", "times": "9/2", "note": "Many starts of O3* fell apart as they relaxed on the learned potential PET-MAD, so the simulation lets it split and rejoin with no saddle, beside any path that has one. DFT didn't test that.", "reaction_energy_eV": {"rev-vdW-DF2": -2.21, "r²SCAN+rVV10": -2.34, "optB88-vdW": -2.23, "RPBE": -2.12}}, {"step": "CO* + O* → CO2*", "times": "4", "rev-vdW-DF2": [0.8, 1.28, -0.9, 1.5, 3.2], "r²SCAN+rVV10": [0.99, 1.42, -2.3, 0.4, 2.2], "optB88-vdW": [0.75, 1.3, -1.0, 1.4, 3.0], "RPBE": [0.36, 1.35, -1.5, 1.0, 2.7], "bonds_at_the_saddle": "O–C 1.76 Å", "log10_prefactor": 12.8}, {"step": "CO2* → CO2(g)", "times": "4", "rev-vdW-DF2": [0.17, 0.17, 12.3, 12.5, 12.6], "r²SCAN+rVV10": [0.26, 0.26, 11.4, 11.7, 11.9], "optB88-vdW": [0.22, 0.22, 11.8, 12.0, 12.2], "RPBE": [-0.1, 0.0, 13.0, 13.1, 13.1], "log10_prefactor": 14.0}, {"step": "O2* → O2(g)", "times": "9/2", "rev-vdW-DF2": [1.59, 1.59, 0.3, 3.2, 5.1], "r²SCAN+rVV10": [1.55, 1.55, 0.8, 3.6, 5.5], "optB88-vdW": [1.61, 1.61, 0.2, 3.0, 5.0], "RPBE": [0.87, 0.87, 8.0, 9.5, 10.5], "log10_prefactor": 17.2}, {"step": "Ir* → Ir(s)", "reaction_energy_eV": {"rev-vdW-DF2": -1.83, "r²SCAN+rVV10": -1.93, "optB88-vdW": -1.73, "RPBE": -1.72}}]}, {"dose": "H2", "sum": "1/2 H2(g) + 1/2 O* → 1/2 H2O(g)", "steps": [{"step": "H2(g) → H2*", "times": "1/2", "rev-vdW-DF2": [-0.05, 0.0, 5.8, 5.7, 5.7], "r²SCAN+rVV10": [-0.06, 0.0, 5.8, 5.7, 5.7], "optB88-vdW": [-0.06, 0.0, 5.8, 5.7, 5.7], "RPBE": [0.02, 0.02, 5.8, 5.7, 5.7]}, {"step": "H2* → 2 H*", "times": "1/2", "rev-vdW-DF2": [-0.96, 0.06, 10.7, 10.8, 10.9], "r²SCAN+rVV10": [-1.18, 0.0, 11.3, 11.3, 11.3], "optB88-vdW": [-0.88, 0.07, 10.6, 10.7, 10.8], "RPBE": [-0.77, 0.16, 9.6, 9.9, 10.1], "bonds_at_the_saddle": "H–H 0.76 Å", "log10_prefactor": 11.3}, {"step": "H* + O* → OH*", "times": "1/2", "rev-vdW-DF2": [0.26, 1.18, 1.0, 3.1, 4.6], "r²SCAN+rVV10": [0.29, 1.33, -0.6, 1.8, 3.5], "optB88-vdW": [0.25, 1.21, 0.7, 2.9, 4.4], "RPBE": [0.2, 1.17, 1.1, 3.2, 4.7], "bonds_at_the_saddle": "O–H 1.43 Å", "log10_prefactor": 13.5}, {"step": "OH* + H* → H2O*", "times": "1/2", "rev-vdW-DF2": [-0.23, 0.56, 7.7, 8.6, 9.3], "r²SCAN+rVV10": [-0.18, 0.68, 6.4, 7.5, 8.4], "optB88-vdW": [-0.23, 0.57, 7.5, 8.5, 9.2], "RPBE": [-0.38, 0.49, 8.4, 9.3, 9.8], "bonds_at_the_saddle": "O–H 1.48 Å", "log10_prefactor": 13.6}, {"step": "H2O* → H2O(g)", "times": "1/2", "rev-vdW-DF2": [0.53, 0.53, 10.0, 10.8, 11.3], "r²SCAN+rVV10": [0.7, 0.7, 8.2, 9.3, 10.1], "optB88-vdW": [0.52, 0.52, 10.1, 10.9, 11.4], "RPBE": [0.08, 0.08, 13.0, 13.1, 13.1], "log10_prefactor": 15.5}]}]}, "competing_reactions": {"fastest_steps_of_each_reactant_and_ligand": {"O3*": [{"step": "O3* → O2* + O*", "note": "Its lowest proposed path had no saddle. Any further barrier is the height of a pose on that path over the lowest one.", "rev-vdW-DF2": [-2.21, 0.0, 12.6, 12.5, 12.5], "r²SCAN+rVV10": [-2.34, 0.0, 12.9, 12.9, 12.8], "optB88-vdW": [-2.23, 0.0, 12.8, 12.8, 12.7], "RPBE": [-2.12, 0.04, 12.0, 12.1, 12.1], "log10_prefactor": 12.5}, {"step": "O3* → O3(g)", "rev-vdW-DF2": [2.67, 2.67, -11.4, -6.6, -3.2], "r²SCAN+rVV10": [3.07, 3.07, -15.6, -10.0, -6.2], "optB88-vdW": [2.73, 2.73, -12.0, -7.1, -3.6], "RPBE": [1.75, 1.75, -1.5, 1.6, 3.7], "log10_prefactor": 16.9}], "H2*": [{"step": "H2* → H2(g)", "values": "as above"}, {"step": "H2* → 2 H*", "values": "as above"}], "CO*": [{"step": "CO* → CO(g)", "rev-vdW-DF2": [2.18, 2.18, -6.5, -2.7, 0.0], "r²SCAN+rVV10": [2.43, 2.43, -9.2, -4.8, -1.8], "optB88-vdW": [2.13, 2.13, -6.0, -2.3, 0.4], "RPBE": [1.8, 1.8, -2.5, 0.7, 2.9], "log10_prefactor": 16.5}, {"step": "CO* → C* + O*", "rev-vdW-DF2": [1.25, 3.12, -20.5, -14.8, -10.8], "r²SCAN+rVV10": [1.18, 3.24, -21.8, -15.9, -11.8], "optB88-vdW": [1.36, 3.23, -21.7, -15.8, -11.7], "RPBE": [1.66, 3.49, -24.5, -18.1, -13.6], "bonds_at_the_saddle": "C–O 1.82 Å", "log10_prefactor": 12.6}]}, "the_precursor_alone": {"about": "One dose and purge of the precursor on the clean face at 400 °C, in rev-vdW-DF2's simulation.", "gases_given_off_less_taken_up_per_nm2": {"CO(g)": 460000, "IrH(CO)4(g)": -120000, "H2(g)": 58000}, "left_on_each_nm2": {}, "one_of_its_routes": "IrH(CO)4(g) → Ir(s) + 4 CO(g) + 1/2 H2(g)", "steps": [{"step": "IrH(CO)4(g) → IrH(CO)2* + 2 CO*", "values": "as above"}, {"step": "IrH(CO)2* → Ir(CO)2* + H*", "rev-vdW-DF2": [0.05, 0.18, 10.9, 11.2, 11.4], "r²SCAN+rVV10": [0.06, 0.18, 10.9, 11.1, 11.4], "optB88-vdW": [0.02, 0.2, 10.7, 11.0, 11.2], "RPBE": [0.03, 0.31, 9.5, 10.0, 10.4], "bonds_at_the_saddle": "Ir–H 2.36 Å", "log10_prefactor": 12.8}, {"step": "Ir(CO)2* → Ir(CO)* + CO*", "values": "as above"}, {"step": "Ir(CO)* → Ir* + CO*", "values": "as above"}, {"step": "CO* → CO(g)", "times": "4", "values": "as above"}, {"step": "2 H* → H2*", "times": "1/2", "values": "as above"}, {"step": "H2* → H2(g)", "times": "1/2", "values": "as above"}, {"step": "Ir* → Ir(s)", "values": "as above"}]}, "by_thermodynamics": {"about": "Each reactant's most favourable overall reaction by itself or with the film, whatever its rate, among the calculated solids and this network's gases, by rev-vdW-DF2's free energy at 300 °C.", "IrH(CO)4": {"reaction": "IrH(CO)4(g) → Ir(s) + 7/4 C(s) + 2 CO2(g) + 1/4 CH4(g)", "electronic energy, and free energy at 200, 300 and 400 °C with each gas at 1 bar, in eV": {"rev-vdW-DF2": [-2.73, -2.99, -3.06, -3.13], "r²SCAN+rVV10": [-2.81, -3.07, -3.14, -3.21], "optB88-vdW": [-2.6, -2.86, -2.94, -3.01], "RPBE": [-2.0, -2.26, -2.33, -2.4]}, "agreement": "The functionals agree on the sign at 300 °C, where they differ by up to 0.81 eV, or 28% of its mean size."}, "O3": {"reaction": "3/2 Ir(s) + O3(g) → 3/2 IrO2(s)", "electronic energy, and free energy at 200, 300 and 400 °C with each gas at 1 bar, in eV": {"rev-vdW-DF2": [-5.52, -4.38, -4.16, -3.93], "r²SCAN+rVV10": [-6.27, -5.12, -4.9, -4.68], "optB88-vdW": [-5.96, -4.81, -4.59, -4.37], "RPBE": [-4.19, -3.04, -2.82, -2.6]}, "agreement": "The functionals agree on the sign at 300 °C, where they differ by up to 2.08 eV, or 51% of its mean size."}, "H2": "none"}, "decomposition_in_the_gas": {"method": "Single points in Gaussian bases in our DFT code, on PBE0-D3(BJ) structures, for the single steps that a search with the learned potential OrbMol-v2 found likeliest. Saddles have transition-state theory's rates, and bonds that break without one a ceiling, from rejoining at every collision. The rates are for 10 Pa of the vapour in 100 Pa of N2, and are forward ones alone, so less is lost where the products rejoin. Surfaces, chains and routes of several steps aren't counted, and can be far faster. Against 5 measured rates of silanes' and aluminium alkyls' eliminations at high pressure, the rates were off by a mean factor of 18.1 in ωB97M-V, 19.8 in PBE0-D3(BJ) and 86.0 in r²SCAN-D4. As free-energy barriers, in ωB97M-V, 8 differences between them of over 0.2 eV (0.68 on average) were 29% off, and 100% had the right sign. So ωB97M-V missed our pass mark (tenfold, with differences under 50% off and 85% right in sign). No transition metal's rate was checked, nor the slowing at low pressure. These rates aren't in the simulation.", "IrH(CO)4": {"fastest_at_400_°C": "IrH(CO)4 → IrH(CO)3 + CO", "log10 of a ceiling on the calculated channels' forward rate per second at 200, 300 and 400 °C": {"ωB97M-V": [4.3, 5.4, 6.0], "PBE0-D3(BJ)": [3.1, 4.5, 5.4], "r²SCAN-D4": [2.6, 4.2, 5.2], "ωB97M(2)": [3.8, 5.0, 5.8], "CCSD(T)": [4.7, 5.6, 6.1]}}, "O3": {"fastest_at_400_°C": "O3 → O2 + O", "log10 of a ceiling on the calculated channels' forward rate per second at 200, 300 and 400 °C": {"ωB97M-V": [0.5, 1.8, 2.7], "PBE0-D3(BJ)": [0.5, 1.8, 2.7], "r²SCAN-D4": [-1.4, 0.2, 1.4], "ωB97M(2)": [0.3, 1.6, 2.5], "CCSD(T)": [-1.6, 0.1, 1.3]}}, "H2": {"fastest_at_400_°C": "H2 → 2 H", "log10 of a ceiling on the calculated channels' forward rate per second at 200, 300 and 400 °C": {"ωB97M-V": [-39.8, -31.6, -25.8], "PBE0-D3(BJ)": [-38.0, -30.1, -24.5], "r²SCAN-D4": [-39.4, -31.3, -25.6], "ωB97M(2)": [-39.8, -31.6, -25.8], "CCSD(T)": [-40.2, -31.9, -26.1]}}}}, "simulated_growth": {"about": "Simulated every 25 °C. Growth is the metal's atoms a nm² in the last cycle, and counts from 0.15. It's unlimited, as in chemical vapour deposition, if it's over 30 or if a dose of the precursor by itself still deposits over a quarter as much after 200 to 1,900 s of it, on the shared steps, which lack any traps or routes that this cycle's add. That deposit may then still be changing, by tenfold or more. What one reactant deposits otherwise is named at about that share, and etching is a net loss of the metal. Such rates assume an endless supply of gas. Self-limited growth needn't be saturated, since the cycle may clear the residues that stop a reactant by itself. A window is where growth is self-limited, the metal's share of the deposit is within 9 at.% of the film's, the precursor doesn't go on depositing with its residues, and no foreign solid is named. One is named only if it's favoured at the end of every dose (in unlimited growth, of the precursor's), among the elements and the incomplete set of compounds, nearly all binary, that were calculated. The face also has to hold over one atom a nm² of each of its foreign elements, even if only in whole ligands, so a solid may be favoured within a window too. Of several, the one that gains most for each of its atoms is named, though another may be more stable. All four functionals put every checked deposition from a halide, a carbonyl or RuO4 too far uphill, by about half of its enthalpy's mean size, so a lack of growth, or etching, may be false even where they agree.", "doubt": "The precursor's carbon has no sink in the model's main runs, so any that stays shuts the face, and limits the growth by assumption. A lack of deposition by the precursor alone, or a window's upper end, is therefore no sign that it's stable. In the other limit, if its carbon can also become graphite with no barrier, which may be too easy, the precursor alone first goes on depositing at 75 °C in rev-vdW-DF2. Only bare C atoms and chains become graphite, so any other fragments can jam the face, and delay that by over 100 K. IrO2 or IrO3 leaves as fast as its vapour pressure in the model allows at 325 to 350 and 425 to 650 °C in rev-vdW-DF2; 500 to 650 °C in r²SCAN+rVV10; 325 to 650 °C in optB88-vdW. That rate is an upper bound, and the pressure can be several powers of ten off, so any etching, onset or end of growth there is unsure. Up to 400 °C the film is etched as IrO3 in only some functionals (150 to 400 °C in RPBE), so that may be their error. At 150 °C that gas's vapour pressure is about 1e-13 Pa in rev-vdW-DF2, 1e-20 Pa in r²SCAN+rVV10, 1e-14 Pa in optB88-vdW and 1e4 Pa in RPBE. Near or below the simulated amounts of O*, DFT's layers rebuild the face or react, so their saturation is unsure, and a real face may go on reacting.", "rev-vdW-DF2": {"outcomes": {"50 to 75 °C": "self-limited growth", "100 to 650 °C": "unlimited growth"}, "°C": [100, 150, 200, 250, 300, 350, 400], "Ir in a cycle": [5.8, 89, 1800, 20000, 120000, 120000, 120000], "Ir from the precursor alone, with no sink for its carbon": [3.6, 88, 1800, 20000, 120000, 120000, 120000], "Ir from the precursor alone, if its residues can form solids, and its carbon graphite, with no barrier": [3.6, 88, 1800, 20000, 120000, 120000, 120000], "C left in broken ligands by its first dose": [0, 0, 0, 0, 0, 0, 0]}, "r²SCAN+rVV10": {"outcomes": {"50 to 75 °C": "self-limited growth", "100 to 650 °C": "unlimited growth"}, "°C": [100, 150, 200, 250, 300, 350, 400], "Ir in a cycle": [4.0, 16, 310, 4200, 34000, 120000, 120000], "Ir from the precursor alone, with no sink for its carbon": [1.9, 15, 310, 4200, 34000, 120000, 120000], "Ir from the precursor alone, if its residues can form solids, and its carbon graphite, with no barrier": [1.9, 15, 310, 4200, 34000, 120000, 120000], "C left in broken ligands by its first dose": [0, 0, 0, 0, 0, 0, 0]}, "optB88-vdW": {"outcomes": {"50 °C": "self-limited growth", "75 to 650 °C": "unlimited growth"}, "°C": [100, 150, 200, 250, 300, 350, 400], "Ir in a cycle": [7.8, 170, 3100, 32000, 130000, 120000, 120000], "Ir from the precursor alone, with no sink for its carbon": [6.0, 160, 3100, 32000, 130000, 120000, 120000], "Ir from the precursor alone, if its residues can form solids, and its carbon graphite, with no barrier": [6.0, 160, 3100, 32000, 130000, 120000, 120000], "C left in broken ligands by its first dose": [0, 0, 0, 0, 0, 0, 0]}, "RPBE": {"outcomes": {"50 to 75 °C": "self-limited growth", "100 to 125 °C": "unlimited growth", "150 to 650 °C": "etching"}, "°C": [100, 150, 200, 250, 300, 350, 400], "Ir in a cycle": [4.9, -6200000, -5800000, -5500000, -5200000, -5000000, -4800000], "Ir from the precursor alone, with no sink for its carbon": [3.5, 110, 2100, 23000, 120000, 120000, 120000], "Ir from the precursor alone, if its residues can form solids, and its carbon graphite, with no barrier": [3.5, 110, 2100, 23000, 120000, 120000, 120000], "C left in broken ligands by its first dose": [0, 0, 0, 0, 0, 0, 0]}, "rev-vdW-DF2, if every adsorbate crowds every other": {"50 to 75 °C": "self-limited growth", "100 to 200 °C": "no growth of Ir, with solid IrO2 favoured", "225 to 650 °C": "unlimited growth"}}, "one_simulated_cycle": {"about": "Cycle 3 of rev-vdW-DF2's simulation at 75 °C, on each nm². Only the largest amounts are given.", "doses": [{"dose": "IrH(CO)4", "gases_given_off_less_taken_up": {"CO(g)": 5.5, "IrH(CO)4(g)": -4.1, "H2(g)": 2.1, "CO2(g)": 1.4}, "left_after_its_purge": {"CO*": 2.3, "Ir(CO)3*": 2.3, "O*": 1.1, "H*": 0.7, "Ir(CO)2*": 0.06}}, {"dose": "O3", "gases_given_off_less_taken_up": {"O2(g)": 160000, "O3(g)": -110000, "CO2(g)": 9.4, "H2O(g)": 0.35}, "left_after_its_purge": {"O*": 16}}, {"dose": "H2", "gases_given_off_less_taken_up": {"H2(g)": -13, "H2O(g)": 13}, "left_after_its_purge": {"O*": 2.5, "H*": 0.86}}]}, "simulated_window_up_to_400_°C": {"rev-vdW-DF2": "50 to 75 °C", "r²SCAN+rVV10": "50 to 75 °C", "optB88-vdW": "50 °C", "RPBE": "50 to 75 °C", "agreement": "All have one, and share 50 °C.", "rev-vdW-DF2, if every adsorbate crowds every other": "50 to 75 °C", "rev-vdW-DF2, if the steps whose tops weren't found have no barrier": "50 to 75 °C", "what the precursor's own deposition leaves of each window if its carbon can also become graphite with no barrier": {"rev-vdW-DF2": "50 to 75 °C", "r²SCAN+rVV10": "50 to 75 °C", "optB88-vdW": "50 °C", "RPBE": "50 to 75 °C"}, "solids_within_a_cycle": "At 75 °C rev-vdW-DF2 favours solid IrO2 after O3, by 1.26 eV an atom. The model keeps such atoms on top, for another dose to remove, so a real film may be less pure, or that solid."}}